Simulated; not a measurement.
{"capacitor": "A film of polar (Pca2₁) Hf₀.₅Zr₀.₅O₂ (111), 6 cation planes thick, at +2% strain, between Ru(0001) electrodes", "model": "It's a periodic stack at 0 K, which starts as one domain with abrupt, coherent interfaces, though the search may move their outermost anions. One slab of the electrode joins the film's top to the next image's bottom, which shorts the capacitor. The cell's area is 47.1 Å², each plane has 4 of the film's cations, and the electrodes are strained onto it. The alloy is one ordered arrangement, with the same composition in every layer, so its gap can differ from a random alloy's. The strain is biaxial, and counted from the stress-free polar bulk. Below, the bulk is a crystal that is held at the film's lattice in the plane, and relaxed across it. Unless a change is named, the film starts stoichiometric, with each face ending in a whole plane of O, one for each outermost cation. Its polar axis is at about 55° to its normal. Polarisation is counted from the cubic fluorite's, with every O kept between its two planes of cations.", "method": "Plane-wave PAW DFT in VASP 6.6.1 at 520 eV, with 4 irreducible k-points, Gaussian smearing of 0.15 eV and no spin. For each face the learned potential PET-MAD proposed structures, from a basin-hopping search of the registry and the outermost atoms' places, at one orientation of the electrode. Where it found several low ones, they were ranked by three DFT steps each, in a film of 4 cation planes whose middle was held as in the bulk. The whole stack's atoms and its third cell vector were then relaxed in r²SCAN+rVV10, with PET-MAD proposing the steps. Every other method is a single point on that structure. A barrier is the distance from the Fermi level to the film's band edge, extrapolated to its outermost cations along the straight line of the electrostatic potential at its middle's atoms, whose slope is the field. In a polar (001) fluorite that line is fitted with a tail from each face, which falls to 31% a plane, so its field is the one that the middle would have without the faces' distortions. r²SCAN+rVV10's edges are those of a crystal that repeats the film's middle, on a Γ-centred mesh and without spin–orbit coupling. Each other method's edges are those, moved by its difference from r²SCAN+rVV10 in the bulk. r²SCAN+rVV10, PBEsol, LDA and RPBE, whose gaps are too small, are each self-consistent in the whole stack, as is TASK, whose gap is wider. The values with HSE06's edges keep r²SCAN+rVV10's potential and Fermi level in the stack. The polarisation is the Berry phase of the crystal that repeats the middle, and the displacement field adds the electrons' response to the film's field, by PBEsol's optical permittivity. A layer's offset is null where it lacks a fifth or more of the bulk's anions. A contact is a pair within 1.2 times the sum of its covalent radii, and isn't a bond where anions lie between two metals.", "known_errors": "These ideal interfaces miss our marks against measured ones, which are rough, oxidised and full of defects. Our 52 barriers with HSE06's edges are a mean of 0.6 eV (28%) off, counting three that we couldn't calculate as wholly wrong, and their changes between electrodes 0.47 eV (94%), with 71% of signs right. In GaN the Fermi level always came out too near the valence band, by up to 1.2 eV. In our own tests, HSE06 in the whole stack differed from its edges alone by a mean of 0.15 eV, and by up to 0.7 (25%). An electrode twice as thick moved two stacks' barriers by up to 0.07 eV (3%), and Quantum ESPRESSO matched VASP's PBEsol barriers to a mean of 0.01 eV (under 1%). The barriers' changes on switching also miss our mark. Eight are a mean of 0.7 eV (130%) from measured ones, which is worse than guessing no change. SrRuO₃'s screening length on BaTiO₃ is 2.1 and 3.4 times two measured ones. An electrode twice as thick moved two stacks' changes by 0.05 eV (14 and 10%). Faces of nearly the same energy can have very different barriers, and the search can miss a lower one. Between HfO₂, Hf₀.₅Zr₀.₅O₂ and ZrO₂ on one electrode, beyond the usual shift between those films, 30% of the barriers differed by over 0.25 eV (14% of their mean), and the worst by 2.5 eV, which can reverse the change on switching. So such a difference may come from the face that was found, and not from the film or electrode.", "numerical_checks": "The relaxation took 5 DFT points, and left a largest force of 0.024 eV/Å. A single point with spin ended with no moment over 0.05 µB. A finer k-mesh moves PBEsol's barriers by up to 0.006 eV (0.1% of its gap), and the voltage across the film from 0.168 to 0.164 V (by 3%).", "the_film's_bulk": {"lattice": "held at the film's in the plane", "atoms_in_its_cell": 12, "that_cell's_r²SCAN+rVV10_edges_A": [5.295, 5.076, 5.091], "angles_deg": [91.4, 91.4, 91.3], "gaps_eV": {"r²SCAN+rVV10": 4.55, "PBEsol": 3.99, "LDA": 3.94, "RPBE": 4.11, "TASK": 5.29, "HSE06": 5.7}, "the_polar_phase's_r²SCAN+rVV10_polarisation_across_the_film_uC_per_cm2": 27.5, "its_PBEsol_optical_permittivity": 5.33}, "the_electrodes": {"crystal": "hcp Ru", "face": "Ru(0001)", "r²SCAN+rVV10_bulk_a_b_c_A": [2.699, 2.699, 4.255], "principal_strains_to_fit_the_film_percent": [4.6, 1.9], "atomic_planes": 6, "atoms_in_its_first_plane": {"Ru": 7}}, "on_switching": {"about": "The downward state is the upward one inverted. Each polarity has its own lowest interfaces, so these include any change in their bonding or registry, which a real electrode may not follow. The effective screening length is ε₀ times the barrier's change over the displacement field's, and is negative where that bonding outweighs the imperfect screening.", "either_electrode": {"electron_barrier_with_the_polarisation_pointing_away_less_towards_it_eV": {"r²SCAN+rVV10": -0.18, "PBEsol": -0.17, "LDA": -0.17, "RPBE": -0.17, "TASK": -0.19, "the_methods_agree_in_sign": "yes", "PBEsol_on_a_finer_k-mesh": -0.16}, "r²SCAN+rVV10_effective_screening_length_A": -0.026}}, "polarised_upwards": {"outcome": "It stays polar, with 112% of the bulk's polarisation across its middle.", "between_the_outermost_cation_planes_A": 14.51, "barriers_at_the_bottom_and_top_eV": {"HSE06's edges on r²SCAN+rVV10's line-up": {"for_electrons": [2.27, 2.45], "for_holes": [3.4, 3.21]}, "r²SCAN+rVV10": {"for_electrons": [1.85, 2.03], "for_holes": [2.67, 2.48]}, "PBEsol": {"for_electrons": [1.58, 1.75], "for_holes": [2.38, 2.21]}, "LDA": {"for_electrons": [1.52, 1.69], "for_holes": [2.38, 2.22]}, "RPBE": {"for_electrons": [1.66, 1.82], "for_holes": [2.42, 2.25]}, "TASK": {"for_electrons": [2.23, 2.42], "for_holes": [3.03, 2.84]}, "PBEsol_on_a_finer_k-mesh": {"for_electrons": [1.58, 1.75], "for_holes": [2.37, 2.21]}}, "upward_field_in_the_film_MV_per_cm": {"r²SCAN+rVV10": 1.3, "PBEsol": 1.2, "LDA": 1.1, "RPBE": 1.1, "TASK": 1.3}, "r²SCAN+rVV10_in_the_middle": {"upward_polarisation_of_its_structure_at_no_field_uC_per_cm2": 30.8, "upward_displacement_field_uC_per_cm2": 31.4, "strain_across_the_film_percent": 0.1}, "r²SCAN+rVV10_cation_planes_from_the_bottom": {"height_A": [0.0, 2.92, 5.82, 8.72, 11.63, 14.51], "cations'_offset_above_their_layer's_anions_A": [0.13, 0.17, 0.16, 0.16, 0.16, 0.21], "that_offset_in_the_bulk_A": [0.15, 0.15, 0.15, 0.15, 0.15, 0.15], "states_at_the_Fermi_level_per_eV_and_cation": [0.1, 0.0065, 0.00031, 0.00042, 0.0074, 0.13], "nearest_phase_of_each_layer": [null, "polar upwards", "polar upwards", "polar upwards", "polar upwards", "polar upwards, but distorted"], "cations'_mean_Bader_charge_e": [2.56, 2.67, 2.68, 2.68, 2.67, 2.52]}, "r²SCAN+rVV10_interfaces": {"bottom": {"outermost_cations_to_the_electrode's_first_plane_A": 2.82, "that_plane's_buckling_A": 0.17, "outermost_non-metals'_heights_beyond_those_cations_A": {"O": [0.67, 0.75, 0.77, 0.93]}, "contacts_from_the_film_to_the_electrode": [{"pair": "O–Ru", "per_nm2": 10.6, "shortest_and_mean_A": [1.97, 2.15]}, {"pair": "Zr–Ru", "per_nm2": 17.0, "shortest_and_mean_A": [2.93, 3.41]}, {"pair": "Hf–Ru", "per_nm2": 14.9, "shortest_and_mean_A": [2.95, 3.38]}], "Bader_charge_of_the_electrode's_nearer_half_e_per_nm2": 1.18, "outermost_non-metals'_mean_Bader_charges_e": {"O": -1.24}, "search": "PET-MAD relaxed 192 structures, and DFT tried 2. In J/m² over the chosen one they had 0.00, 0.19 in r²SCAN+rVV10, roughly, and 0.00, 0.28 on PET-MAD."}, "top": {"outermost_cations_to_the_electrode's_first_plane_A": 2.77, "that_plane's_buckling_A": 0.16, "outermost_non-metals'_heights_beyond_those_cations_A": {"O": [-0.23, 0.62, 0.73, 0.77]}, "contacts_from_the_film_to_the_electrode": [{"pair": "O–Ru", "per_nm2": 6.4, "shortest_and_mean_A": [2.03, 2.07]}, {"pair": "Zr–Ru", "per_nm2": 17.0, "shortest_and_mean_A": [2.93, 3.39]}, {"pair": "Hf–Ru", "per_nm2": 12.7, "shortest_and_mean_A": [3.0, 3.29]}], "Bader_charge_of_the_electrode's_nearer_half_e_per_nm2": -0.68, "outermost_non-metals'_mean_Bader_charges_e": {"O": -1.27}, "search": "PET-MAD relaxed 192 structures, and DFT tried 4. In J/m² over the chosen one they had 0.01, 0.00, 0.09, 0.03 in r²SCAN+rVV10, roughly, and -0.01, 0.00, 0.07, 0.07 on PET-MAD."}}, "r²SCAN+rVV10_structure": {"formula": "O48Hf12Zr12Ru42", "cell_A": [[-3.556, 6.352, 0.0], [-7.415, 0.0, 0.0], [1.697, 1.425, 30.398]], "only_these_atoms_are_printed": "those from 0.7 Å inside the outermost cations' planes to 3.7 Å outside", "atoms_x_y_z_A": "Ru -7.97 4.78 -2.89; Ru -5.90 3.00 -2.89; Ru -3.84 1.16 -2.85; Ru -6.39 0.40 -2.83; Ru -1.18 2.01 -2.81; Ru -3.32 3.90 -2.76; Ru -5.42 5.68 -2.72; O -7.95 4.55 -0.93; O -1.10 1.64 -0.77; O -5.78 1.08 -0.75; O -3.36 4.27 -0.67; O -5.57 5.45 -0.41; Hf -3.59 6.30 -0.11; Zr -5.29 3.25 -0.04; Zr -7.49 6.34 -0.03; Hf -9.12 3.30 0.18; O -3.61 2.04 0.52; O -5.10 5.64 13.95; O -8.78 3.64 14.28; Hf -6.84 4.37 14.38; Zr -3.27 4.41 14.49; Hf -4.95 1.44 14.58; Zr -1.06 1.37 14.59; O -6.62 0.18 15.13; O -3.00 1.64 15.24; O -5.10 3.49 15.28; Ru -6.03 0.41 17.18; Ru -3.14 1.40 17.26; Ru -7.42 5.01 17.27; Ru -5.32 3.30 17.29; Ru -7.99 2.38 17.30; Ru -4.72 5.93 17.31; Ru -2.58 4.14 17.34"}}, "run_times": ["r²SCAN+rVV10 relaxation of the film's bulk crystal in VASP, 2 runs (12 atoms): 830 to 1,549 s each on 32 vCPUs (AMD EPYC).", "r²SCAN+rVV10, PBEsol, LDA, RPBE, TASK band edges of the film's bulk crystal in VASP (12 atoms): 125 s on 32 vCPUs (AMD EPYC).", "HSE06 band edges of the film's bulk crystal in VASP (12 atoms): 3,348 s on 32 vCPUs (AMD EPYC).", "r²SCAN+rVV10 Berry phases and PBEsol optical permittivity of the film's bulk crystal in VASP (12 atoms): 1,353 s on 32 vCPUs (AMD EPYC).", "r²SCAN+rVV10 relaxation of an electrode's bulk crystal in VASP (2 atoms): 217 s on 16 vCPUs (AMD EPYC).", "search for an interface's structure with the learned potential PET-MAD, 2 runs (78 atoms): 512 to 595 s each on 32 vCPUs (AMD EPYC).", "first relaxation of a capacitor with the learned potential PET-MAD, 6 runs (90 to 114 atoms): 21 to 27 s each on 8 vCPUs (AMD EPYC).", "r²SCAN+rVV10 relaxation of a capacitor in VASP, with steps from PET-MAD, 6 runs (90 to 114 atoms): 1,558 to 3,467 s each on 32 vCPUs (AMD EPYC, Intel Xeon).", "r²SCAN+rVV10 single point of a capacitor in VASP, with Bader charges by critic2 (114 atoms): 1,438 s on 32 vCPUs (AMD EPYC).", "PBEsol, LDA, RPBE single points of a capacitor in VASP (114 atoms): 928 s on 32 vCPUs (AMD EPYC).", "PBEsol single point of a capacitor in VASP (114 atoms): 812 s on 32 vCPUs (AMD EPYC).", "r²SCAN+rVV10 single point of a capacitor with spin in VASP (114 atoms): 3,699 s on 32 vCPUs (AMD EPYC).", "TASK single point of a capacitor in VASP (114 atoms): 1,230 s on 32 vCPUs (AMD EPYC).", "r²SCAN+rVV10 band edges and Berry phase of a crystal that repeats the film's middle in VASP (12 atoms): 107 s on 32 vCPUs (AMD EPYC)."]}